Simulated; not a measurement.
{"formula": "SrC2", "space_group": "I4/mmm", "property": "relaxed structure and ground state", "method": {"name": "vdW-DF2", "program": "VASP 6.6.1", "in_general": "The crystal is relaxed with density functional theory in VASP, a plane-wave PAW code, using vdW-DF2, a nonlocal van der Waals functional, with spin. DFT starts from a learned potential's guess (PET-MAD or PET-OMat) where that lies near the starting structure, and from the starting structure too where the guess goes far. A few collinear magnetic orders are tried wherever a moment survives, and the relaxation keeps the starting symmetry unless such an order lowers it. All this is at 0 K, for perfectly ordered crystals, without zero-point energy, spin–orbit coupling or a Hubbard U. VASP gives the energies, forces and stresses, and our own optimiser moves the atoms and the cell, with the stress corrected for the finite cutoff."}, "values": {"volume_Å3_per_atom": 19.96, "density_g_per_cm3": 3.1, "formation_energy_eV_per_atom": -0.344, "band_gap_eV": 1.99, "least_direct_gap_eV": 2.7, "magnetic_order": "none"}, "structure": {"cell": {"a": 4.178, "c": 6.862}, "sites": [["Sr", "2a", 0, 0, 0], ["C", "4e", 0, 0, 0.4085]], "relaxed_in": "vdW-DF2", "starting_structure": "a calculated one from the Materials Project", "before_relaxation": {"space_group": "I4/mmm", "cell": {"a": 4.098, "c": 6.813}, "sites": [["Sr", "2a", 0, 0, 0], ["C", "4e", 0, 0, 0.4079]]}}, "notes_on_the_results": {"notes": ["Relaxed SrC₂: space group I4/mmm, 3 atoms in the primitive cell, 19.96 Å³ per atom, 3.10 g/cm³", "Neighbours: Sr has 10 C (2 at 2.80 and 8 at 3.02 Å). C has 1 C at 1.26 Å and 5 Sr (1 at 2.80 and 4 at 3.02 Å).", "Formation energy: −0.344 eV per atom, from fcc Sr (space group Fm-3m) and graphite (space group P6_3/mmc).", "Magnetism: no moments survive from a start with parallel spins.", "Band gap (vdW-DF2): 1.99 eV, indirect, from a point near k = (0, 0, 0.82) to the zone-boundary point k = (0.5, 0.5, 0). The least direct gap is 2.70 eV, at the zone-boundary point k = (0.5, 0.5, 0). Here k is in the reciprocal axes of the conventional cell."]}, "run_times": {"this_calculation": ["VASP, vdW-DF2 single point, 2 runs (3 atoms): 15 s (75 k-points, spin-polarised, light settings) and 23 s (7×7×7 k-mesh) on 16 vCPUs (Intel Xeon).", "The learned potential PET-OMat, finite-difference Hessian to precondition DFT's relaxation (3 atoms): 11 s on 4 vCPUs (AMD EPYC).", "VASP, vdW-DF2 relaxation (3 atoms, 75 k-points, 6 steps): 56 s on 16 vCPUs (AMD EPYC).", "VASP, vdW-DF2 single point with band energies (3 atoms, 144 k-points, bands at 102 k-points): 23 s on 16 vCPUs (AMD EPYC).", "Together these used 32 vCPU-minutes."]}}